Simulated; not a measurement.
{"formula": "NiTeSe4", "space_group": "C2/m", "property": "band gap", "method": {"name": "HSE06, without phonons or spin–orbit coupling", "program": "dft", "known_error": "In our tests HSE06 left no gap in two magnets that are measured to have one of about 1 eV or more."}, "notes": ["The calculation keeps the crystal's symmetry, so it could miss a gap that needs orbitals or charges to order, or atoms to pair.", "The remaining notes are on the crystal's structure and ground state.", "Without a U, r²SCAN+rVV10 can turn an insulating sulfide or selenide with moments into a metal, as r²SCAN did GaV₄S₈ in our tests, though most such metals had no gap in HSE06 either."], "caution": "The crystal's structure or ground state is in some doubt; see the notes after the results.", "values": {"band_gap_eV": 0.0, "sizes_of_the_largest_moments_within_atomic_spheres_μB": {"Ni": 0.97, "Se": 0.13}}, "structure": {"cell": {"a": 11.458, "b": 3.695, "c": 6.542, "beta": 100.43}, "sites": [["Ni", "2a", 0, 0, 0], ["Te", "2d", 0, 0.5, 0.5], ["Se", "4i", 0.1364, 0, 0.3302], ["Se", "4i", 0.3794, 0, 0.0895]], "relaxed_in": "r²SCAN+rVV10", "starting_structure": "a calculated one from the Open Quantum Materials Database"}, "ground_state": {"method": "r²SCAN+rVV10", "program": "dft", "energy_above_hull_meV_per_atom": 109, "band_gap_eV": 0.0, "band_gap_with_spin_orbit_eV": 0.0, "magnetic_order": "ferromagnetic", "kind_of_order_is_decided_in_this_method": false}, "notes_on_the_results": {"notes": ["Neither spin has a gap at the Fermi level in HSE06.", "The remaining notes are on the crystal's structure and ground state.", "The crystal's relaxation began in space group P-1 with 6 atoms in the primitive cell, and ended within 0.03 Å of the higher symmetry of space group C2/m.", "The magnetic order is undecided, since the lowest states are too close to rank with confidence. DFT often gives a metal weak moments that the real one lacks, so this one's may not be real."]}, "run_times": {"this_property": ["HSE06 single point with band energies, 2 runs (6 atoms, 128 k-points, bands at 10 k-points, spin-polarised): 77 to 89 s each on 16 vCPUs (AMD EPYC).", "PBEsol+U single point, 6 runs (6 atoms, 16 k-points, spin-polarised): 5 to 7 s each on 4 vCPUs (AMD EPYC), summing to 37 s.", "PBEsol+U search for the lowest filling of the orbitals (6 atoms, 16 k-points, spin-polarised, light settings): 11 s on 4 vCPUs (AMD EPYC).", "Together these used 47 vCPU-minutes."]}}